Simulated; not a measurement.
{"material": "amorphous SiO₂/largely crystalline HfO₂ with an oxide layer of 50% B and 50% Mo", "family": "dipole layers between amorphous silica and largely crystalline hafnia", "design": {"dopant": "Mo", "codopant": "B", "share": 50}, "added_cations_1e14_per_cm2": {"B": 3.63, "Mo": 3.63}, "method": "Learned potentials made this structure. NEP89 quenched the two films, and PET-MAD relaxed them, and then, with every mass set to 25 u, melted the middle of the stack at 5000 K, held it at 3200 K for 4.5 ps, cooled it to 1400 K in 9 ps and then to 100 K, and relaxed it. r²SCAN at 500 eV (PAW, Γ point, dipole correction) then relaxed it for up to 12 steps, towards 0.12 eV/Å. Atoms tagged 0 stayed where the potentials put them, and those tagged 2 moved as one body. The undoped stacks' and crystalline oxides' values were calculated beforehand in the DFT code, with the same PAW files. A threshold shift is the vacuum step of a blank, which is the same stack with a layer of HfO₂, less this stack's.", "check_against_measurements": "This method missed its check: for six elements, differences between mean shifts were 0.32 V off, where 0.25 was allowed and predicting no change gives 0.44. That supports a large change's direction, and not its size. The other quantities are unchecked. No measured shift was compared for B. No measured shift was compared for Mo.", "limits": "There is no silicon channel, gate metal or fixed charge, and the layer was put at the interface by hand. The potentials have no explicit long-range electrostatics. PET-MAD's energies favour large dipoles more than r²SCAN's do, so it probably exaggerates differences between layers. The slab's free faces can set its gap. The melt's height is fixed by an assumed volume for each oxide, which the added thickness mostly repeats.", "note": "This is one small glass. Its step scatters from glass to glass by 0.6 to 1.2 V, depending on the layer, so only the mean of many is a prediction. A state's shares are as the DFT code divides it among the atoms, and another division would give other shares.", "zero_of_the_shifts": "The blank only adds HfO₂ to HfO₂, which should shift nothing, yet its vacuum step lies 0.26 ± 0.05 V from that of the stack with no layer, for an unknown cause. So the zero of these shifts is unsure by about that much, and those from the blank were mostly more negative than the measured ones. This layer's mean shift is negative from the blank and positive from the stack with no layer, so the calculation doesn't show which way it moves a threshold.", "threshold_shift_of_all_cells_V": {"mean": -0.224, "standard_error": 0.072, "cells": 122, "mean_from_the_stack_with_no_layer": 0.048}, "r2SCAN": {"vacuum_step_hafnia_less_silica_eV": -1.654, "slab_gap_eV": 2.938, "highest_filled_state_shares": {"Si": 0.0, "O": 0.96, "Hf": 0.03, "Mo": 0.01, "B": 0.0}, "lowest_empty_state_shares": {"Si": 0.0, "O": 0.36, "Hf": 0.07, "Mo": 0.57, "B": 0.0}, "threshold_shift_V": -0.438, "largest_force_left_eV_per_angstrom": 0.094, "dopants": {"B": {"effective_coordination_number": 2.96, "oxygen_bond_angstrom": 1.366, "share_of_its_oxygens_on_Si": 0.1, "share_of_its_oxygens_on_Hf": 0.5}, "Mo": {"effective_coordination_number": 3.89, "oxygen_bond_angstrom": 1.786, "share_of_its_oxygens_on_Si": 0.06, "share_of_its_oxygens_on_Hf": 0.44}}, "Si_O_Si_bridges": 47, "oxygens_on_one_Si": 2, "O_O_bonds": 0}, "structure_from_the_learned_potentials": {"cell_angstrom": [10.5, 10.5, 30.0], "elements": "Si O Si Si Si O O O O Si O O Si O O O O O Si O O Si O O Si Si O Si O Si O O O O Si O O Si O Si O O O Si Si O Si Si Si O Si O O O Si O O O O O O O O Si O O O O O Si O O O Hf Hf Hf Hf Hf Hf O Hf O Hf O O O O O Hf Hf O O O O Hf O O O Hf O O O O O Hf O O O O Hf Hf Hf Hf O O O O O O O O Hf O Hf O O O Hf O O O O Hf O O O O Hf O Hf O O Hf O O O O Mo O O O O B O B O O O Mo O Mo B O O B Mo O O O O", "tags": "11110110001110111110001100100110001001000111100100111100011001000011011112122121111121212221122221111212121121221211221111211221112211222222122211111111111111111111111111", "positions_angstrom": [[8.934, 8.814, 11.995], [8.563, 10.369, 12.054], [6.264, 7.611, 11.916], [2.288, 7.244, 9.595], [8.864, 7.868, 6.504], [10.218, 2.023, 11.94], [1.527, 6.052, 10.387], [5.533, 2.681, 6.842], [7.373, 4.471, 6.202], [2.384, 2.802, 9.057], [3.927, 3.081, 16.0], [9.308, 3.965, 10.482], [4.973, 4.963, 11.836], [10.433, 10.126, 8.733], [4.295, 10.151, 10.716], [8.741, 1.269, 9.904], [9.072, 8.237, 10.466], [3.297, 1.778, 9.86], [7.93, 7.491, 9.568], [9.747, 3.645, 5.553], [7.304, 3.575, 8.646], [9.928, 2.061, 5.933], [6.019, 6.069, 12.355], [1.211, 8.536, 14.947], [4.35, 5.27, 8.962], [6.373, 3.944, 7.352], [2.595, 8.332, 10.704], [0.784, 9.171, 7.72], [3.167, 4.187, 8.842], [1.85, 5.642, 11.939], [10.355, 0.907, 19.234], [6.188, 0.344, 5.823], [8.029, 0.079, 7.668], [1.421, 7.861, 8.406], [0.15, 3.372, 11.162], [2.064, 2.247, 7.594], [4.922, 0.519, 8.176], [6.051, 2.13, 12.065], [10.311, 8.581, 6.583], [8.949, 4.845, 6.334], [3.718, 6.763, 9.041], [10.348, 8.699, 12.734], [7.641, 8.066, 12.662], [8.528, 4.517, 9.202], [4.615, 0.876, 9.75], [1.906, 10.106, 7.037], [2.13, 1.106, 6.461], [8.806, 1.349, 11.527], [5.07, 1.144, 6.675], [5.334, 5.141, 7.693], [3.605, 9.094, 11.696], [4.876, 8.329, 12.343], [5.791, 1.67, 10.528], [7.939, 5.903, 9.741], [7.746, 10.481, 6.063], [3.649, 1.097, 5.877], [9.071, 6.394, 5.829], [5.215, 4.896, 10.25], [1.576, 6.835, 12.968], [9.815, 1.931, 7.562], [0.899, 1.515, 5.462], [5.431, 1.135, 13.219], [9.45, 4.824, 7.891], [9.256, 0.728, 8.501], [8.181, 7.773, 7.989], [7.981, 8.925, 5.623], [0.889, 4.37, 12.194], [7.642, 2.269, 12.163], [8.751, 1.072, 5.345], [1.308, 8.394, 13.338], [6.515, 7.891, 10.303], [1.064, 3.012, 9.9], [1.744, 6.324, 20.972], [7.055, 9.159, 24.225], [5.246, 7.504, 19.349], [8.805, 6.575, 23.126], [5.303, 1.323, 23.124], [3.412, 4.991, 20.548], [5.303, 6.572, 23.128], [5.314, 1.332, 20.988], [7.376, 5.162, 20.455], [8.698, 2.006, 17.309], [8.74, 2.41, 19.367], [4.481, 3.4, 20.2], [1.802, 10.454, 24.595], [8.948, 6.268, 21.013], [0.058, 5.166, 22.647], [8.962, 3.758, 20.899], [0.054, 9.162, 24.226], [1.803, 6.573, 23.131], [0.051, 10.416, 22.642], [1.773, 9.046, 20.518], [2.531, 9.4, 12.885], [3.552, 10.411, 22.64], [0.054, 3.909, 24.228], [7.055, 2.436, 22.836], [1.802, 2.76, 24.652], [10.486, 3.42, 18.88], [8.421, 8.224, 18.273], [1.889, 1.088, 20.928], [8.355, 9.115, 20.151], [8.805, 8.01, 24.653], [9.057, 9.716, 17.087], [5.303, 10.452, 24.597], [6.898, 10.381, 20.554], [0.055, 7.692, 22.836], [6.764, 3.049, 20.034], [0.519, 5.844, 18.733], [8.802, 10.452, 24.601], [3.384, 10.229, 20.509], [8.805, 1.324, 23.126], [3.554, 9.159, 24.224], [10.322, 9.916, 20.491], [1.804, 8.013, 24.655], [6.509, 0.657, 18.745], [3.568, 6.353, 19.053], [7.056, 10.409, 22.64], [3.553, 7.685, 22.839], [5.308, 9.087, 20.684], [10.361, 8.384, 19.109], [1.767, 7.898, 17.125], [4.977, 10.311, 17.8], [0.054, 2.444, 22.833], [1.68, 2.134, 19.027], [10.355, 4.298, 16.206], [7.055, 7.686, 22.837], [8.801, 5.202, 24.598], [1.769, 7.563, 19.034], [8.622, 1.027, 20.986], [1.066, 1.264, 17.098], [5.304, 2.76, 24.65], [3.55, 5.159, 22.644], [0.138, 4.861, 20.56], [1.828, 3.723, 20.553], [7.052, 5.16, 22.642], [3.553, 2.436, 22.837], [5.302, 5.201, 24.6], [3.553, 3.908, 24.228], [8.806, 2.76, 24.654], [1.801, 1.325, 23.122], [2.979, 1.73, 14.023], [5.304, 8.011, 24.651], [7.054, 3.908, 24.226], [1.804, 5.203, 24.607], [6.235, 8.684, 17.897], [3.731, 8.909, 18.754], [7.118, 6.724, 19.134], [9.724, 5.101, 17.532], [6.165, 2.8, 15.066], [2.85, 5.186, 16.294], [3.197, 7.3, 15.318], [3.512, 0.904, 18.844], [3.636, 6.045, 15.58], [4.889, 5.681, 15.124], [3.102, 3.909, 16.758], [9.785, 0.922, 14.954], [3.416, 5.271, 12.127], [7.682, 5.046, 15.765], [4.482, 1.713, 14.761], [5.363, 6.097, 20.948], [9.873, 0.821, 16.627], [2.043, 7.9, 15.822], [9.186, 6.763, 17.1], [5.729, 4.459, 17.561], [5.524, 2.593, 20.35], [6.094, 4.446, 15.892], [4.599, 0.292, 15.887], [2.626, 3.516, 17.934], [5.319, 3.523, 12.455], [8.298, 4.46, 18.511]]}, "structure_after_r2SCAN": {"cell_angstrom": [10.5, 10.5, 30.0], "elements": "Si O Si Si Si O O O O Si O O Si O O O O O Si O O Si O O Si Si O Si O Si O O O O Si O O Si O Si O O O Si Si O Si Si Si O Si O O O Si O O O O O O O O Si O O O O O Si O O O Hf Hf Hf Hf Hf Hf O Hf O Hf O O O O O Hf Hf O O O O Hf O O O Hf O O O O O Hf O O O O Hf Hf Hf Hf O O O O O O O O Hf O Hf O O O Hf O O O O Hf O O O O Hf O Hf O O Hf O O O O Mo O O O O B O B O O O Mo O Mo B O O B Mo O O O O", "tags": "11110110001110111110001100100110001001000111100100111100011001000011011112122121111121212221122221111212121121221211221111211221112211222222122211111111111111111111111111", "positions_angstrom": [[8.973, 8.756, 12.026], [8.651, 10.321, 12.062], [6.272, 7.603, 11.919], [2.285, 7.236, 9.594], [8.864, 7.868, 6.504], [10.229, 2.004, 11.94], [1.542, 6.034, 10.39], [5.533, 2.681, 6.842], [7.373, 4.471, 6.202], [2.384, 2.802, 9.057], [3.968, 2.946, 15.996], [9.307, 3.948, 10.479], [4.994, 4.931, 11.828], [10.433, 10.126, 8.733], [4.257, 10.138, 10.702], [8.739, 1.252, 9.912], [9.103, 8.187, 10.491], [3.308, 1.79, 9.864], [7.95, 7.48, 9.572], [9.747, 3.645, 5.553], [7.304, 3.575, 8.646], [9.928, 2.061, 5.933], [6.0, 6.065, 12.367], [1.317, 8.391, 14.999], [4.35, 5.27, 8.962], [6.373, 3.944, 7.352], [2.581, 8.315, 10.714], [0.784, 9.171, 7.72], [3.167, 4.187, 8.842], [1.874, 5.598, 11.933], [10.336, 0.727, 19.293], [6.188, 0.344, 5.823], [8.029, 0.079, 7.668], [1.421, 7.861, 8.406], [0.147, 3.353, 11.16], [2.064, 2.247, 7.594], [4.922, 0.519, 8.176], [6.064, 2.087, 12.073], [10.311, 8.581, 6.583], [8.949, 4.845, 6.334], [3.718, 6.763, 9.041], [10.362, 8.592, 12.81], [7.647, 8.047, 12.675], [8.53, 4.51, 9.2], [4.61, 0.866, 9.749], [1.906, 10.106, 7.037], [2.13, 1.106, 6.461], [8.83, 1.306, 11.533], [5.07, 1.144, 6.675], [5.334, 5.141, 7.693], [3.595, 9.078, 11.699], [4.886, 8.333, 12.331], [5.796, 1.636, 10.537], [7.943, 5.893, 9.746], [7.746, 10.481, 6.063], [3.649, 1.097, 5.877], [9.071, 6.394, 5.829], [5.226, 4.889, 10.243], [1.647, 6.782, 12.979], [9.815, 1.931, 7.562], [0.899, 1.515, 5.462], [5.411, 1.081, 13.196], [9.45, 4.824, 7.891], [9.256, 0.728, 8.501], [8.181, 7.773, 7.989], [7.981, 8.925, 5.623], [0.888, 4.346, 12.194], [7.655, 2.194, 12.189], [8.751, 1.072, 5.345], [1.346, 8.321, 13.384], [6.536, 7.888, 10.31], [1.062, 2.996, 9.899], [1.728, 6.119, 21.039], [7.037, 8.942, 24.3], [5.228, 7.333, 19.427], [8.787, 6.358, 23.201], [5.284, 1.106, 23.199], [3.407, 4.8, 20.622], [5.285, 6.355, 23.202], [5.292, 1.135, 21.069], [7.359, 4.97, 20.526], [8.673, 1.865, 17.388], [8.736, 2.232, 19.463], [4.477, 3.21, 20.27], [1.784, 10.237, 24.67], [8.926, 6.072, 21.08], [0.04, 4.949, 22.722], [8.971, 3.547, 21.006], [0.036, 8.944, 24.301], [1.785, 6.356, 23.206], [0.032, 10.198, 22.717], [1.758, 8.846, 20.576], [2.532, 9.359, 12.906], [3.534, 10.193, 22.715], [0.036, 3.692, 24.303], [7.037, 2.219, 22.911], [1.783, 2.542, 24.726], [10.472, 3.24, 18.933], [8.407, 8.035, 18.336], [1.851, 0.877, 20.993], [8.342, 8.926, 20.21], [8.787, 7.793, 24.728], [8.997, 9.563, 17.172], [5.285, 10.234, 24.671], [6.888, 10.185, 20.632], [0.037, 7.475, 22.911], [6.765, 2.842, 20.156], [0.453, 5.676, 18.792], [8.784, 10.235, 24.675], [3.365, 10.036, 20.57], [8.787, 1.107, 23.2], [3.536, 8.942, 24.299], [10.32, 9.741, 20.551], [1.785, 7.796, 24.729], [6.463, 0.475, 18.832], [3.56, 6.159, 19.121], [7.038, 10.192, 22.715], [3.535, 7.468, 22.913], [5.298, 8.899, 20.78], [10.35, 8.23, 19.149], [1.802, 7.69, 17.174], [4.967, 10.141, 17.858], [0.035, 2.226, 22.908], [1.67, 1.954, 19.072], [10.429, 4.133, 16.296], [7.037, 7.469, 22.912], [8.783, 4.984, 24.672], [1.734, 7.363, 19.088], [8.614, 0.817, 21.064], [1.02, 1.083, 17.147], [5.286, 2.542, 24.725], [3.532, 4.941, 22.719], [0.119, 4.669, 20.612], [1.821, 3.534, 20.585], [7.033, 4.943, 22.717], [3.535, 2.219, 22.912], [5.284, 4.984, 24.675], [3.534, 3.691, 24.302], [8.787, 2.543, 24.728], [1.783, 1.108, 23.197], [2.976, 1.518, 14.108], [5.286, 7.794, 24.726], [7.036, 3.69, 24.3], [1.785, 4.985, 24.682], [6.209, 8.508, 17.976], [3.723, 8.733, 18.839], [7.088, 6.529, 19.191], [9.663, 4.924, 17.562], [6.214, 2.629, 15.083], [2.929, 5.033, 16.379], [3.31, 7.139, 15.415], [3.482, 0.714, 18.908], [3.769, 5.902, 15.748], [5.085, 5.568, 15.46], [3.131, 3.731, 16.79], [9.713, 0.745, 15.029], [3.428, 5.181, 12.117], [7.839, 4.698, 16.072], [4.5, 1.555, 14.796], [5.344, 5.911, 21.025], [9.82, 0.655, 16.702], [2.126, 7.722, 15.878], [9.203, 6.61, 17.131], [5.817, 3.944, 17.711], [5.514, 2.394, 20.432], [6.2, 4.165, 16.074], [4.671, 0.154, 15.936], [2.633, 3.289, 17.938], [5.379, 3.504, 12.458], [8.3, 4.293, 18.667]]}, "run_times": ["melt and quench of 2 cells with the learned potential PET-MAD, 64 runs (170 atoms): 2,168 to 5,358 s each on 4 vCPUs (AMD EPYC, Intel Xeon).", "r²SCAN relaxation, 128 runs (170 atoms): 112 to 1,341 s each on 16 vCPUs (AMD EPYC, Intel Xeon).", "HSE06 single point, 4 runs (170 atoms): 652 to 922 s each on 16 vCPUs (AMD EPYC, Intel Xeon)."]}